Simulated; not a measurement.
{"formula": "Ba3Bi2RuO9", "space_group": "P-3c1", "property": "magnetic moments under pressure", "method": {"name": "r²SCAN, from cells of slightly less and more volume with the shape and atoms relaxed, at 0 K", "program": "dft", "known_error": "In our tests of r²SCAN on three strongly magnetic metals, the net moment's fall with pressure was within 12% of the measured one in two of them, but three times too small in YFe₂, and in 29 crystals whose d ln m/d ln V was 1 or more, another meta-GGA found no magnetic order in half, and typically differed by a factor of two in the rest."}, "notes": ["The values leave out spin–orbit coupling.", "The remaining notes are on the crystal's structure and ground state.", "A non-collinear magnetic order, of which none was calculated, may be lower.", "Without a U, r²SCAN can turn an insulating oxide or halide with moments into a metal.", "The magnetic orders were compared without spin–orbit coupling, which is strong on Ru, and can change which is lowest.", "r²SCAN can give a metal moments that are too large, or that the real one lacks, and can choose the wrong order."], "caution": "Some of these results are doubtful; see the notes after them.", "structure": {"cell": {"a": 6.08, "c": 14.704}, "sites": [["Ba", "2a", 0, 0, 0.25], ["Ba", "4d", "1/3", "2/3", 0.0805], ["Bi", "4d", "1/3", "2/3", 0.3362], ["Ru", "2b", 0, 0, 0], ["O", "6f", 0.4565, 0, 0.25], ["O", "12g", 0.1011, 0.303, 0.9237]], "relaxed_in": "r²SCAN", "starting_structure": "a calculated one from the Open Quantum Materials Database"}, "values": {"log_moment_slope_with_log_volume": null, "hydrostatic_bulk_modulus_GPa": null}, "ground_state": {"method": "r²SCAN", "program": "dft", "energy_above_hull_meV_per_atom": 20, "magnetic_order": "antiferromagnetic"}, "notes_on_the_results": {"notes": ["Under pressure the cell's shape doesn't follow smoothly, so the numbers that follow may be far off, and don't count as results. With 2% less and more volume (steps of 0.02 in ln V), and the shape and atoms relaxed, in the same magnetic order, the pressure changes by +2.55 and −2.31 GPa, which is a bulk modulus of 122 GPa. Each 1% of volume changes a by 0.29% and c by 0.41%. The integral of the spin density's size, which is 0.21 μB per atom, changes by −0.54% when squeezed and by +0.46% when stretched, so d ln m/d ln V is 0.25.", "Its elastic constants didn't settle whether the structure is mechanically stable, and these results are for it with its symmetry kept.", "The remaining notes are on the crystal's structure and ground state.", "Another structure of this formula, one from the Materials Project in space group P-1, lies 18 meV per atom below the crystal."]}, "run_times": {"this_property": ["r²SCAN relaxation in a fixed cell, 9 runs (60 atoms, 96 k-points, spin-polarised): from 2.9 min (6 steps) to 9.8 min (7 steps) on 16 vCPUs, summing to 57 min."]}}